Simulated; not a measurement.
{"material": "amorphous Zr₀.₉Mg₀.₁O₁.₉ on GaN", "family": "amorphous insulators on GaN and silicon carbide", "design": {"channel": "GaN", "host": "Zr", "guest": "Mg", "share": 0.1, "nitrogen": 0}, "what": "one periodic stack of amorphous Zr₀.₉Mg₀.₁O₁.₉ and GaN(0001), with two interfaces", "formula": "Ga120Mg4Zr33H18N120O79", "method": "Quenched from the melt with the learned potential PET-MAD, and partly relaxed in r²SCAN with the channel's inner planes held. The barriers use this stack's line-up, HSE06 edges for the channel, and dielectric-dependent PBE0 edges for the vibrating glass. The channel is two mirrored halves, whose backs are capped with hydrogen and face each other across a gap.", "check_against_measurements": {"summary": "Barriers for holes were compared with 18 photoemission values from three groups, mostly of simple oxides on GaN. A change of insulator within one group's values was 0.63 eV off, against 1.03 eV for predicting no change, but among the metal oxides alone it was hardly better than predicting no change. Barriers for electrons failed the same check (1.6 eV off, no better than no change), and oxynitrides, the interface's own dipole and the other properties are unchecked.", "properties": {"barrier for holes": {"bar": "missed, with an error in a change of 0.63 eV, where 0.5 was allowed and predicting no change gives 1.03", "least_change_taken_as_resolved": "0.65 eV"}}, "failed": {"barrier for electrons": "an error in a change of 1.63 eV, against a bar of 0.50 and 1.60 for predicting no change"}}, "known_limit": "Against 12 measured cases on GaN and SiC, ten of this method's conduction edges were within about 0.8 eV, as often high as low. MgO's was about 3 eV too low, and that of an oxide of Al and Ti 1.5 eV too high. So a change in the barrier for electrons between insulators was no better than predicting none.", "caveats": ["By our own rule, a cell is partly crystallised if its cations' strongest Bragg peak is over half a perfect crystal's. Glassy ones have 0.15 to 0.4 of it, and some lie between.", "The hybrid's gaps of these glasses can miss those of real films by about 2 eV either way. Silica's is 9.9 eV against a measured 8.9 (Afanas'ev and Stesmans, 2000), and MgO's barriers on GaN are 2.3 eV for holes and 0.1 for electrons, against a measured 1.2 and 2.8 (Supardan and colleagues, 2019)."], "against_photoemission": "This very pair wasn't compared. In the check's ZrO₂ on GaN, the insulator's conduction edge over the channel's valence edge is 0.32 eV below one group's measured value, and the barrier for holes is 0.75 eV above one group's measured value. This design may miss by another amount.", "quench_ps": 13.8, "partly_crystallised": false, "strongest_bragg_peak_of_the_cations": 0.265, "barriers_ev": {"electrons": 1.173, "holes": 1.194}, "r2scan_gap_at_one_k_point_ev": 2.157, "largest_force_left_ev_angstrom": 0.158, "structure_from_learned_potential": {"lattice_angstrom": [[9.567, 5.524, 0.0], [-9.567, 5.524, 0.0], [0.0, 0.0, 44.529]], "sites_fractional": [["Ga", 0.9988, 0.4987, 0.6287], ["Ga", 0.1673, 0.8352, 0.6277], ["Ga", 0.0012, 0.9985, 0.6303], ["Ga", 0.168, 0.3331, 0.6293], ["Ga", 0.3344, 0.6687, 0.6275], ["Ga", 0.3337, 0.163, 0.6324], ["Ga", 0.5035, 0.5032, 0.6295], ["Ga", 0.67, 0.8341, 0.6281], ["Ga", 0.5044, 0.0017, 0.6287], ["Ga", 0.6646, 0.3299, 0.6325], ["Ga", 0.8331, 0.6682, 0.6308], ["Ga", 0.8341, 0.1673, 0.6303], ["N", 0.1652, 0.6662, 0.615], ["N", 0.3362, 0.0006, 0.6154], ["N", 0.17, 0.1663, 0.6164], ["N", 0.3337, 0.5003, 0.6151], ["N", 0.5017, 0.8337, 0.6149], ["N", 0.4992, 0.3314, 0.6176], ["N", 0.6684, 0.6672, 0.6146], ["N", 0.8377, 0.0031, 0.6153], ["N", 0.67, 0.1696, 0.6152], ["N", 0.8301, 0.4984, 0.617], ["N", 0.9995, 0.8327, 0.6151], ["N", 0.0018, 0.3339, 0.6155], ["Ga", 0.1662, 0.6664, 0.5712], ["Ga", 0.3341, 0.0008, 0.5717], ["Ga", 0.1676, 0.1664, 0.5723], ["Ga", 0.3334, 0.4996, 0.5715], ["Ga", 0.5005, 0.8338, 0.5712], ["Ga", 0.4999, 0.3325, 0.5728], ["Ga", 0.667, 0.6666, 0.5714], ["Ga", 0.8345, 0.0011, 0.5717], ["Ga", 0.6677, 0.1678, 0.5718], ["Ga", 0.832, 0.4995, 0.5725], ["Ga", 0.9992, 0.8332, 0.5716], ["Ga", 0.0001, 0.3331, 0.5717], ["N", 0.0, 0.5, 0.5574], ["N", 0.1667, 0.8333, 0.5574], ["N", 0.0, 0.0, 0.5574], ["N", 0.1667, 0.3333, 0.5574], ["N", 0.3333, 0.6667, 0.5574], ["N", 0.3333, 0.1667, 0.5574], ["N", 0.5, 0.5, 0.5574], ["N", 0.6667, 0.8333, 0.5574], ["N", 0.5, 0.0, 0.5574], ["N", 0.6667, 0.3333, 0.5574], ["N", 0.8333, 0.6667, 0.5574], ["N", 0.8333, 0.1667, 0.5574], ["Ga", 0.0, 0.5, 0.5134], ["Ga", 0.1667, 0.8333, 0.5134], ["Ga", 0.0, 0.0, 0.5134], ["Ga", 0.1667, 0.3333, 0.5134], ["Ga", 0.3333, 0.6667, 0.5134], ["Ga", 0.3333, 0.1667, 0.5134], ["Ga", 0.5, 0.5, 0.5134], ["Ga", 0.6667, 0.8333, 0.5134], ["Ga", 0.5, 0.0, 0.5134], ["Ga", 0.6667, 0.3333, 0.5134], ["Ga", 0.8333, 0.6667, 0.5134], ["Ga", 0.8333, 0.1667, 0.5134], ["N", 0.1667, 0.6667, 0.4991], ["N", 0.3333, 1.0, 0.4991], ["N", 0.1667, 0.1667, 0.4991], ["N", 0.3333, 0.5, 0.4991], ["N", 0.5, 0.8333, 0.4991], ["N", 0.5, 0.3333, 0.4991], ["N", 0.6667, 0.6667, 0.4991], ["N", 0.8333, 1.0, 0.4991], ["N", 0.6667, 0.1667, 0.4991], ["N", 0.8333, 0.5, 0.4991], ["N", 0.0, 0.8333, 0.4991], ["N", 1.0, 0.3333, 0.4991], ["Ga", 0.1667, 0.6667, 0.4551], ["Ga", 0.3333, 1.0, 0.4551], ["Ga", 0.1667, 0.1667, 0.4551], ["Ga", 0.3333, 0.5, 0.4551], ["Ga", 0.5, 0.8333, 0.4551], ["Ga", 0.5, 0.3333, 0.4551], ["Ga", 0.6667, 0.6667, 0.4551], ["Ga", 0.8333, 1.0, 0.4551], ["Ga", 0.6667, 0.1667, 0.4551], ["Ga", 0.8333, 0.5, 0.4551], ["Ga", 0.0, 0.8333, 0.4551], ["Ga", 1.0, 0.3333, 0.4551], ["N", 0.0, 0.5, 0.4407], ["N", 0.1667, 0.8333, 0.4407], ["N", 0.0, 0.0, 0.4407], ["N", 0.1667, 0.3333, 0.4407], ["N", 0.3333, 0.6667, 0.4407], ["N", 0.3333, 0.1667, 0.4407], ["N", 0.5, 0.5, 0.4407], ["N", 0.6667, 0.8333, 0.4407], ["N", 0.5, 0.0, 0.4407], ["N", 0.6667, 0.3333, 0.4407], ["N", 0.8333, 0.6667, 0.4407], ["N", 0.8333, 0.1667, 0.4407], ["Ga", 0.0, 0.5, 0.3968], ["Ga", 0.1667, 0.8333, 0.3968], ["Ga", 0.0, 0.0, 0.3968], ["Ga", 0.1667, 0.3333, 0.3968], ["Ga", 0.3333, 0.6667, 0.3968], ["Ga", 0.3333, 0.1667, 0.3968], ["Ga", 0.5, 0.5, 0.3968], ["Ga", 0.6667, 0.8333, 0.3968], ["Ga", 0.5, 0.0, 0.3968], ["Ga", 0.6667, 0.3333, 0.3968], ["Ga", 0.8333, 0.6667, 0.3968], ["Ga", 0.8333, 0.1667, 0.3968], ["N", 0.1667, 0.6667, 0.3824], ["N", 0.3333, 1.0, 0.3824], ["N", 0.1667, 0.1667, 0.3824], ["N", 0.3333, 0.5, 0.3824], ["N", 0.5, 0.8333, 0.3824], ["N", 0.5, 0.3333, 0.3824], ["N", 0.6667, 0.6667, 0.3824], ["N", 0.8333, 1.0, 0.3824], ["N", 0.6667, 0.1667, 0.3824], ["N", 0.8333, 0.5, 0.3824], ["N", 0.0, 0.8333, 0.3824], ["N", 1.0, 0.3333, 0.3824], ["H", 0.3333, 1.0, 0.3595], ["H", 0.1667, 0.1667, 0.3595], ["H", 0.3333, 0.5, 0.3595], ["H", 0.5, 0.8333, 0.3595], ["H", 0.6667, 0.6667, 0.3595], ["H", 0.6667, 0.1667, 0.3595], ["H", 0.8333, 0.5, 0.3595], ["H", 0.0, 0.8333, 0.3595], ["H", 1.0, 0.3333, 0.3595], ["Ga", 0.0032, 0.5007, 0.0011], ["Ga", 0.1637, 0.8303, 0.0001], ["Ga", 0.9982, 0.9997, 0.9993], ["Ga", 0.167, 0.3322, 0.999], ["Ga", 0.3332, 0.669, 0.9985], ["Ga", 0.3312, 0.1624, 0.9994], ["Ga", 0.4976, 0.4939, 0.9999], ["Ga", 0.6654, 0.8304, 0.9992], ["Ga", 0.4987, 0.0001, 0.0002], ["Ga", 0.6692, 0.3333, 0.0011], ["Ga", 0.8285, 0.6672, 0.0005], ["Ga", 0.8321, 0.1667, 0.9995], ["N", 0.1669, 0.6667, 0.0149], ["N", 0.3303, 0.9972, 0.0144], ["N", 0.1659, 0.1654, 0.0139], ["N", 0.3333, 0.5006, 0.0131], ["N", 0.5013, 0.834, 0.0137], ["N", 0.4986, 0.3284, 0.0141], ["N", 0.6614, 0.663, 0.0147], ["N", 0.8314, 0.9992, 0.0136], ["N", 0.6674, 0.1662, 0.0151], ["N", 0.8358, 0.5031, 0.0145], ["N", 0.9964, 0.8323, 0.0141], ["N", 0.9997, 0.3322, 0.0142], ["Ga", 0.1672, 0.6669, 0.0583], ["Ga", 0.3331, 0.9998, 0.0581], ["Ga", 0.1666, 0.1666, 0.0578], ["Ga", 0.3332, 0.5004, 0.0575], ["Ga", 0.5003, 0.8333, 0.0577], ["Ga", 0.4996, 0.3325, 0.0581], ["Ga", 0.6659, 0.6663, 0.0583], ["Ga", 0.8331, 0.9999, 0.0578], ["Ga", 0.6671, 0.1664, 0.0584], ["Ga", 0.834, 0.5007, 0.0584], ["Ga", 0.9997, 0.8333, 0.058], ["Ga", 1.0, 0.3329, 0.0581], ["N", 0.0, 0.5, 0.0727], ["N", 0.1667, 0.8333, 0.0727], ["N", 0.0, 0.0, 0.0727], ["N", 0.1667, 0.3333, 0.0727], ["N", 0.3333, 0.6667, 0.0727], ["N", 0.3333, 0.1667, 0.0727], ["N", 0.5, 0.5, 0.0727], ["N", 0.6667, 0.8333, 0.0727], ["N", 0.5, 0.0, 0.0727], ["N", 0.6667, 0.3333, 0.0727], ["N", 0.8333, 0.6667, 0.0727], ["N", 0.8333, 0.1667, 0.0727], ["Ga", 0.0, 0.5, 0.1166], ["Ga", 0.1667, 0.8333, 0.1166], ["Ga", 0.0, 0.0, 0.1166], ["Ga", 0.1667, 0.3333, 0.1166], ["Ga", 0.3333, 0.6667, 0.1166], ["Ga", 0.3333, 0.1667, 0.1166], ["Ga", 0.5, 0.5, 0.1166], ["Ga", 0.6667, 0.8333, 0.1166], ["Ga", 0.5, 0.0, 0.1166], ["Ga", 0.6667, 0.3333, 0.1166], ["Ga", 0.8333, 0.6667, 0.1166], ["Ga", 0.8333, 0.1667, 0.1166], ["N", 0.1667, 0.6667, 0.131], ["N", 0.3333, 1.0, 0.131], ["N", 0.1667, 0.1667, 0.131], ["N", 0.3333, 0.5, 0.131], ["N", 0.5, 0.8333, 0.131], ["N", 0.5, 0.3333, 0.131], ["N", 0.6667, 0.6667, 0.131], ["N", 0.8333, 1.0, 0.131], ["N", 0.6667, 0.1667, 0.131], ["N", 0.8333, 0.5, 0.131], ["N", 0.0, 0.8333, 0.131], ["N", 1.0, 0.3333, 0.131], ["Ga", 0.1667, 0.6667, 0.175], ["Ga", 0.3333, 1.0, 0.175], ["Ga", 0.1667, 0.1667, 0.175], ["Ga", 0.3333, 0.5, 0.175], ["Ga", 0.5, 0.8333, 0.175], ["Ga", 0.5, 0.3333, 0.175], ["Ga", 0.6667, 0.6667, 0.175], ["Ga", 0.8333, 1.0, 0.175], ["Ga", 0.6667, 0.1667, 0.175], ["Ga", 0.8333, 0.5, 0.175], ["Ga", 0.0, 0.8333, 0.175], ["Ga", 1.0, 0.3333, 0.175], ["N", 0.0, 0.5, 0.1893], ["N", 0.1667, 0.8333, 0.1893], ["N", 0.0, 0.0, 0.1893], ["N", 0.1667, 0.3333, 0.1893], ["N", 0.3333, 0.6667, 0.1893], ["N", 0.3333, 0.1667, 0.1893], ["N", 0.5, 0.5, 0.1893], ["N", 0.6667, 0.8333, 0.1893], ["N", 0.5, 0.0, 0.1893], ["N", 0.6667, 0.3333, 0.1893], ["N", 0.8333, 0.6667, 0.1893], ["N", 0.8333, 0.1667, 0.1893], ["Ga", 0.0, 0.5, 0.2333], ["Ga", 0.1667, 0.8333, 0.2333], ["Ga", 0.0, 0.0, 0.2333], ["Ga", 0.1667, 0.3333, 0.2333], ["Ga", 0.3333, 0.6667, 0.2333], ["Ga", 0.3333, 0.1667, 0.2333], ["Ga", 0.5, 0.5, 0.2333], ["Ga", 0.6667, 0.8333, 0.2333], ["Ga", 0.5, 0.0, 0.2333], ["Ga", 0.6667, 0.3333, 0.2333], ["Ga", 0.8333, 0.6667, 0.2333], ["Ga", 0.8333, 0.1667, 0.2333], ["N", 0.1667, 0.6667, 0.2477], ["N", 0.3333, 1.0, 0.2477], ["N", 0.1667, 0.1667, 0.2477], ["N", 0.3333, 0.5, 0.2477], ["N", 0.5, 0.8333, 0.2477], ["N", 0.5, 0.3333, 0.2477], ["N", 0.6667, 0.6667, 0.2477], ["N", 0.8333, 1.0, 0.2477], ["N", 0.6667, 0.1667, 0.2477], ["N", 0.8333, 0.5, 0.2477], ["N", 0.0, 0.8333, 0.2477], ["N", 1.0, 0.3333, 0.2477], ["H", 0.3333, 1.0, 0.2706], ["H", 0.1667, 0.1667, 0.2706], ["H", 0.3333, 0.5, 0.2706], ["H", 0.5, 0.8333, 0.2706], ["H", 0.6667, 0.6667, 0.2706], ["H", 0.6667, 0.1667, 0.2706], ["H", 0.8333, 0.5, 0.2706], ["H", 0.0, 0.8333, 0.2706], ["H", 1.0, 0.3333, 0.2706], ["O", 0.6847, 0.0222, 0.9115], ["Zr", 0.7099, 0.3801, 0.8728], ["Zr", 0.3347, 0.5052, 0.6912], ["Zr", 0.1552, 0.9836, 0.931], ["Zr", 0.4897, 0.1421, 0.703], ["O", 0.2384, 0.1641, 0.9023], ["O", 0.9663, 0.1612, 0.9071], ["O", 0.4473, 0.939, 0.7213], ["O", 0.5431, 0.4812, 0.7828], ["O", 0.692, 0.6365, 0.7375], ["O", 0.6808, 0.8147, 0.9577], ["O", 0.16, 0.3291, 0.8616], ["O", 0.5034, 0.6955, 0.8514], ["O", 0.2775, 0.2002, 0.7936], ["O", 0.5109, 0.0361, 0.96], ["Zr", 0.7922, 0.9086, 0.815], ["O", 0.826, 0.6894, 0.6713], ["O", 0.2162, 0.5907, 0.8414], ["Zr", 0.4043, 0.3067, 0.9238], ["O", 0.1575, 0.5079, 0.9079], ["O", 0.5577, 0.7499, 0.7178], ["O", 0.4059, 0.748, 0.7669], ["O", 0.8092, 0.0415, 0.7795], ["Zr", 0.8354, 0.9752, 0.9278], ["Zr", 0.1562, 0.6677, 0.6937], ["O", 0.3328, 0.1273, 0.6743], ["O", 0.1335, 0.1404, 0.7217], ["O", 0.6132, 0.7415, 0.7958], ["O", 0.1476, 0.7831, 0.7278], ["Zr", 0.1766, 0.3175, 0.8161], ["Zr", 0.7672, 0.7727, 0.7017], ["O", 0.1007, 0.8491, 0.849], ["O", 0.55, 0.2636, 0.9074], ["Mg", 0.079, 0.1365, 0.8771], ["O", 0.0119, 0.505, 0.9583], ["O", 0.205, 0.5535, 0.7215], ["Zr", 0.6916, 0.4582, 0.7559], ["O", 0.3138, 0.1543, 0.9573], ["Zr", 0.6314, 0.6369, 0.9303], ["O", 0.6813, 0.1606, 0.7204], ["Zr", 0.0011, 0.7422, 0.7629], ["O", 0.1545, 0.3278, 0.958], ["Zr", 0.17, 0.006, 0.8166], ["O", 0.046, 0.0857, 0.8325], ["O", 0.2509, 0.905, 0.9064], ["Zr", 0.3724, 0.6774, 0.8139], ["Zr", 0.5855, 0.567, 0.8267], ["O", 0.5303, 0.0162, 0.6695], ["Zr", 0.838, 0.3446, 0.6991], ["O", 0.6579, 0.3065, 0.6746], ["Zr", 0.2175, 0.7152, 0.9265], ["O", 0.0531, 0.5824, 0.7761], ["O", 0.7414, 0.5652, 0.9021], ["Zr", 0.3017, 0.5297, 0.8752], ["O", 0.1747, 0.3397, 0.6715], ["O", 0.7963, 0.6456, 0.9584], ["O", 0.5409, 0.0667, 0.7802], ["O", 0.5826, 0.4173, 0.8494], ["Mg", 0.7341, 0.1607, 0.7634], ["O", 0.7017, 0.3441, 0.9602], ["O", 0.3085, 0.064, 0.733], ["O", 0.9625, 0.9086, 0.7854], ["Zr", 0.0988, 0.4353, 0.7591], ["Zr", 0.3683, 0.904, 0.7638], ["O", 0.3906, 0.8646, 0.8184], ["Zr", 0.5462, 0.0778, 0.8277], ["O", 0.6849, 0.8565, 0.669], ["O", 0.8329, 0.1701, 0.957], ["O", 0.4978, 0.5289, 0.6699], ["O", 0.7249, 0.2718, 0.8374], ["Zr", 0.1454, 0.9687, 0.7003], ["O", 0.0137, 0.3602, 0.8049], ["Zr", 0.9603, 0.0437, 0.7534], ["O", 0.852, 0.5028, 0.726], ["Zr", 0.9291, 0.7371, 0.8739], ["O", 0.8379, 0.6006, 0.7887], ["O", 0.4996, 0.4717, 0.9581], ["O", 0.8493, 0.1861, 0.6715], ["O", 0.1644, 0.8336, 0.6696], ["Zr", 0.6485, 0.1666, 0.9331], ["Mg", 0.0038, 0.1711, 0.6916], ["O", 0.9781, 0.919, 0.9002], ["O", 0.9576, 0.2962, 0.7282], ["O", 0.3736, 0.4705, 0.8308], ["Zr", 0.5718, 0.8759, 0.879], ["O", 0.6857, 0.9766, 0.8387], ["Zr", 0.6268, 0.9563, 0.7003], ["O", 0.374, 0.4424, 0.7315], ["O", 0.8289, 0.3537, 0.9091], ["O", 0.8234, 0.9904, 0.7177], ["O", 0.3164, 0.6667, 0.6697], ["O", 0.7875, 0.7499, 0.8417], ["Zr", 0.5078, 0.6287, 0.756], ["O", 0.6962, 0.8013, 0.9007], ["O", 0.3594, 0.0741, 0.8343], ["O", 0.019, 0.0069, 0.6718], ["Zr", 0.0198, 0.3345, 0.9312], ["O", 0.9965, 0.5051, 0.6714], ["O", 0.1832, 0.8813, 0.7834], ["Zr", 0.8593, 0.5246, 0.9362], ["O", 0.4453, 0.4963, 0.9032], ["O", 0.8822, 0.544, 0.8511], ["Mg", 0.2985, 0.9022, 0.8644], ["O", 0.011, 0.6662, 0.9078], ["O", 0.9915, 0.9899, 0.9575], ["Zr", 0.8992, 0.4572, 0.8105], ["O", 0.1047, 0.2429, 0.7688], ["O", 0.3688, 0.7476, 0.8929], ["O", 0.1507, 0.8273, 0.9588], ["O", 0.7629, 0.3401, 0.7781], ["O", 0.5206, 0.3009, 0.734], ["O", 0.5065, 0.0144, 0.8706], ["Zr", 0.3127, 0.2472, 0.7499], ["O", 0.9618, 0.8593, 0.728], ["O", 0.2837, 0.499, 0.7828], ["O", 0.3266, 0.697, 0.9586]]}, "structure_after_r2scan": {"lattice_angstrom": [[9.567, 5.524, 0.0], [-9.567, 5.524, 0.0], [0.0, 0.0, 44.529]], "sites_fractional": [["Ga", 0.9992, 0.5001, 0.6295], ["Ga", 0.1676, 0.8373, 0.6283], ["Ga", 0.0016, 0.0015, 0.6307], ["Ga", 0.1712, 0.3376, 0.63], ["Ga", 0.3346, 0.6715, 0.6279], ["Ga", 0.3333, 0.1645, 0.6325], ["Ga", 0.5054, 0.5061, 0.6301], ["Ga", 0.6696, 0.8357, 0.6285], ["Ga", 0.5056, 0.0041, 0.6286], ["Ga", 0.665, 0.3313, 0.6326], ["Ga", 0.8344, 0.6707, 0.6312], ["Ga", 0.8357, 0.1699, 0.6304], ["N", 0.1649, 0.6682, 0.6153], ["N", 0.3366, 0.0023, 0.6156], ["N", 0.1707, 0.1694, 0.6166], ["N", 0.3364, 0.5042, 0.6154], ["N", 0.5022, 0.8358, 0.615], ["N", 0.4996, 0.3335, 0.6178], ["N", 0.6699, 0.6698, 0.6149], ["N", 0.8373, 0.0043, 0.6157], ["N", 0.6713, 0.1719, 0.6152], ["N", 0.8309, 0.5004, 0.6173], ["N", 0.0006, 0.8357, 0.6154], ["N", 0.0041, 0.3368, 0.6157], ["Ga", 0.166, 0.6666, 0.5714], ["Ga", 0.334, 0.0009, 0.5718], ["Ga", 0.1675, 0.1669, 0.5724], ["Ga", 0.3337, 0.5001, 0.5717], ["Ga", 0.5006, 0.8339, 0.5713], ["Ga", 0.4999, 0.3328, 0.5729], ["Ga", 0.6673, 0.667, 0.5716], ["Ga", 0.8344, 0.0011, 0.5719], ["Ga", 0.668, 0.1682, 0.5718], ["Ga", 0.8322, 0.4998, 0.5727], ["Ga", 0.9993, 0.8335, 0.5718], ["Ga", 0.0006, 0.3336, 0.5719], ["N", 0.0, 0.5, 0.5574], ["N", 0.1667, 0.8333, 0.5574], ["N", 0.0, 0.0, 0.5574], ["N", 0.1667, 0.3333, 0.5574], ["N", 0.3333, 0.6667, 0.5574], ["N", 0.3333, 0.1667, 0.5574], ["N", 0.5, 0.5, 0.5574], ["N", 0.6667, 0.8333, 0.5574], ["N", 0.5, 0.0, 0.5574], ["N", 0.6667, 0.3333, 0.5574], ["N", 0.8333, 0.6667, 0.5574], ["N", 0.8333, 0.1667, 0.5574], ["Ga", 0.0, 0.5, 0.5134], ["Ga", 0.1667, 0.8333, 0.5134], ["Ga", 0.0, 0.0, 0.5134], ["Ga", 0.1667, 0.3333, 0.5134], ["Ga", 0.3333, 0.6667, 0.5134], ["Ga", 0.3333, 0.1667, 0.5134], ["Ga", 0.5, 0.5, 0.5134], ["Ga", 0.6667, 0.8333, 0.5134], ["Ga", 0.5, 0.0, 0.5134], ["Ga", 0.6667, 0.3333, 0.5134], ["Ga", 0.8333, 0.6667, 0.5134], ["Ga", 0.8333, 0.1667, 0.5134], ["N", 0.1667, 0.6667, 0.4991], ["N", 0.3333, 1.0, 0.4991], ["N", 0.1667, 0.1667, 0.4991], ["N", 0.3333, 0.5, 0.4991], ["N", 0.5, 0.8333, 0.4991], ["N", 0.5, 0.3333, 0.4991], ["N", 0.6667, 0.6667, 0.4991], ["N", 0.8333, 1.0, 0.4991], ["N", 0.6667, 0.1667, 0.4991], ["N", 0.8333, 0.5, 0.4991], ["N", 0.0, 0.8333, 0.4991], ["N", 1.0, 0.3333, 0.4991], ["Ga", 0.1667, 0.6667, 0.4551], ["Ga", 0.3333, 1.0, 0.4551], ["Ga", 0.1667, 0.1667, 0.4551], ["Ga", 0.3333, 0.5, 0.4551], ["Ga", 0.5, 0.8333, 0.4551], ["Ga", 0.5, 0.3333, 0.4551], ["Ga", 0.6667, 0.6667, 0.4551], ["Ga", 0.8333, 1.0, 0.4551], ["Ga", 0.6667, 0.1667, 0.4551], ["Ga", 0.8333, 0.5, 0.4551], ["Ga", 0.0, 0.8333, 0.4551], ["Ga", 1.0, 0.3333, 0.4551], ["N", 0.0, 0.5, 0.4407], ["N", 0.1667, 0.8333, 0.4407], ["N", 0.0, 0.0, 0.4407], ["N", 0.1667, 0.3333, 0.4407], ["N", 0.3333, 0.6667, 0.4407], ["N", 0.3333, 0.1667, 0.4407], ["N", 0.5, 0.5, 0.4407], ["N", 0.6667, 0.8333, 0.4407], ["N", 0.5, 0.0, 0.4407], ["N", 0.6667, 0.3333, 0.4407], ["N", 0.8333, 0.6667, 0.4407], ["N", 0.8333, 0.1667, 0.4407], ["Ga", 0.0, 0.5, 0.3968], ["Ga", 0.1667, 0.8333, 0.3968], ["Ga", 0.0, 0.0, 0.3968], ["Ga", 0.1667, 0.3333, 0.3968], ["Ga", 0.3333, 0.6667, 0.3968], ["Ga", 0.3333, 0.1667, 0.3968], ["Ga", 0.5, 0.5, 0.3968], ["Ga", 0.6667, 0.8333, 0.3968], ["Ga", 0.5, 0.0, 0.3968], ["Ga", 0.6667, 0.3333, 0.3968], ["Ga", 0.8333, 0.6667, 0.3968], ["Ga", 0.8333, 0.1667, 0.3968], ["N", 0.1667, 0.6667, 0.3824], ["N", 0.3333, 1.0, 0.3824], ["N", 0.1667, 0.1667, 0.3824], ["N", 0.3333, 0.5, 0.3824], ["N", 0.5, 0.8333, 0.3824], ["N", 0.5, 0.3333, 0.3824], ["N", 0.6667, 0.6667, 0.3824], ["N", 0.8333, 1.0, 0.3824], ["N", 0.6667, 0.1667, 0.3824], ["N", 0.8333, 0.5, 0.3824], ["N", 0.0, 0.8333, 0.3824], ["N", 1.0, 0.3333, 0.3824], ["H", 0.3333, 1.0, 0.3595], ["H", 0.1667, 0.1667, 0.3595], ["H", 0.3333, 0.5, 0.3595], ["H", 0.5, 0.8333, 0.3595], ["H", 0.6667, 0.6667, 0.3595], ["H", 0.6667, 0.1667, 0.3595], ["H", 0.8333, 0.5, 0.3595], ["H", 0.0, 0.8333, 0.3595], ["H", 1.0, 0.3333, 0.3595], ["Ga", 0.0026, 0.4993, 0.001], ["Ga", 0.1624, 0.828, 0.0007], ["Ga", 0.9975, 0.9984, 1.0], ["Ga", 0.166, 0.3307, 0.999], ["Ga", 0.3324, 0.6673, 0.9991], ["Ga", 0.3299, 0.1606, 0.0001], ["Ga", 0.4968, 0.4927, 0.0002], ["Ga", 0.6649, 0.8286, 0.9994], ["Ga", 0.4981, 0.9993, 0.9998], ["Ga", 0.6679, 0.3302, 0.0006], ["Ga", 0.8276, 0.6651, 0.0005], ["Ga", 0.8305, 0.1648, 0.9991], ["N", 0.1659, 0.6646, 0.0152], ["N", 0.3297, 0.9954, 0.0146], ["N", 0.1651, 0.1646, 0.0143], ["N", 0.3323, 0.4987, 0.0134], ["N", 0.501, 0.8332, 0.0136], ["N", 0.4984, 0.327, 0.0141], ["N", 0.661, 0.6614, 0.0148], ["N", 0.8306, 0.9979, 0.0137], ["N", 0.6666, 0.1644, 0.015], ["N", 0.8347, 0.5008, 0.0142], ["N", 0.9953, 0.8306, 0.0144], ["N", 0.9987, 0.3306, 0.014], ["Ga", 0.1668, 0.6666, 0.0585], ["Ga", 0.3331, 0.9996, 0.0582], ["Ga", 0.1664, 0.1666, 0.058], ["Ga", 0.333, 0.5, 0.0576], ["Ga", 0.5003, 0.8335, 0.0577], ["Ga", 0.4998, 0.3324, 0.0581], ["Ga", 0.6659, 0.6662, 0.0584], ["Ga", 0.8328, 0.9999, 0.0578], ["Ga", 0.6669, 0.1662, 0.0583], ["Ga", 0.8338, 0.5004, 0.0582], ["Ga", 0.9993, 0.8331, 0.0582], ["Ga", 0.9998, 0.3327, 0.0579], ["N", 0.0, 0.5, 0.0727], ["N", 0.1667, 0.8333, 0.0727], ["N", 0.0, 0.0, 0.0727], ["N", 0.1667, 0.3333, 0.0727], ["N", 0.3333, 0.6667, 0.0727], ["N", 0.3333, 0.1667, 0.0727], ["N", 0.5, 0.5, 0.0727], ["N", 0.6667, 0.8333, 0.0727], ["N", 0.5, 0.0, 0.0727], ["N", 0.6667, 0.3333, 0.0727], ["N", 0.8333, 0.6667, 0.0727], ["N", 0.8333, 0.1667, 0.0727], ["Ga", 0.0, 0.5, 0.1166], ["Ga", 0.1667, 0.8333, 0.1166], ["Ga", 0.0, 0.0, 0.1166], ["Ga", 0.1667, 0.3333, 0.1166], ["Ga", 0.3333, 0.6667, 0.1166], ["Ga", 0.3333, 0.1667, 0.1166], ["Ga", 0.5, 0.5, 0.1166], ["Ga", 0.6667, 0.8333, 0.1166], ["Ga", 0.5, 0.0, 0.1166], ["Ga", 0.6667, 0.3333, 0.1166], ["Ga", 0.8333, 0.6667, 0.1166], ["Ga", 0.8333, 0.1667, 0.1166], ["N", 0.1667, 0.6667, 0.131], ["N", 0.3333, 1.0, 0.131], ["N", 0.1667, 0.1667, 0.131], ["N", 0.3333, 0.5, 0.131], ["N", 0.5, 0.8333, 0.131], ["N", 0.5, 0.3333, 0.131], ["N", 0.6667, 0.6667, 0.131], ["N", 0.8333, 1.0, 0.131], ["N", 0.6667, 0.1667, 0.131], ["N", 0.8333, 0.5, 0.131], ["N", 0.0, 0.8333, 0.131], ["N", 1.0, 0.3333, 0.131], ["Ga", 0.1667, 0.6667, 0.175], ["Ga", 0.3333, 1.0, 0.175], ["Ga", 0.1667, 0.1667, 0.175], ["Ga", 0.3333, 0.5, 0.175], ["Ga", 0.5, 0.8333, 0.175], ["Ga", 0.5, 0.3333, 0.175], ["Ga", 0.6667, 0.6667, 0.175], ["Ga", 0.8333, 1.0, 0.175], ["Ga", 0.6667, 0.1667, 0.175], ["Ga", 0.8333, 0.5, 0.175], ["Ga", 0.0, 0.8333, 0.175], ["Ga", 1.0, 0.3333, 0.175], ["N", 0.0, 0.5, 0.1893], ["N", 0.1667, 0.8333, 0.1893], ["N", 0.0, 0.0, 0.1893], ["N", 0.1667, 0.3333, 0.1893], ["N", 0.3333, 0.6667, 0.1893], ["N", 0.3333, 0.1667, 0.1893], ["N", 0.5, 0.5, 0.1893], ["N", 0.6667, 0.8333, 0.1893], ["N", 0.5, 0.0, 0.1893], ["N", 0.6667, 0.3333, 0.1893], ["N", 0.8333, 0.6667, 0.1893], ["N", 0.8333, 0.1667, 0.1893], ["Ga", 0.0, 0.5, 0.2333], ["Ga", 0.1667, 0.8333, 0.2333], ["Ga", 0.0, 0.0, 0.2333], ["Ga", 0.1667, 0.3333, 0.2333], ["Ga", 0.3333, 0.6667, 0.2333], ["Ga", 0.3333, 0.1667, 0.2333], ["Ga", 0.5, 0.5, 0.2333], ["Ga", 0.6667, 0.8333, 0.2333], ["Ga", 0.5, 0.0, 0.2333], ["Ga", 0.6667, 0.3333, 0.2333], ["Ga", 0.8333, 0.6667, 0.2333], ["Ga", 0.8333, 0.1667, 0.2333], ["N", 0.1667, 0.6667, 0.2477], ["N", 0.3333, 1.0, 0.2477], ["N", 0.1667, 0.1667, 0.2477], ["N", 0.3333, 0.5, 0.2477], ["N", 0.5, 0.8333, 0.2477], ["N", 0.5, 0.3333, 0.2477], ["N", 0.6667, 0.6667, 0.2477], ["N", 0.8333, 1.0, 0.2477], ["N", 0.6667, 0.1667, 0.2477], ["N", 0.8333, 0.5, 0.2477], ["N", 0.0, 0.8333, 0.2477], ["N", 1.0, 0.3333, 0.2477], ["H", 0.3333, 1.0, 0.2706], ["H", 0.1667, 0.1667, 0.2706], ["H", 0.3333, 0.5, 0.2706], ["H", 0.5, 0.8333, 0.2706], ["H", 0.6667, 0.6667, 0.2706], ["H", 0.6667, 0.1667, 0.2706], ["H", 0.8333, 0.5, 0.2706], ["H", 0.0, 0.8333, 0.2706], ["H", 1.0, 0.3333, 0.2706], ["O", 0.6799, 0.0096, 0.9134], ["Zr", 0.7043, 0.3759, 0.8732], ["Zr", 0.347, 0.5192, 0.6925], ["Zr", 0.1509, 0.9772, 0.9323], ["Zr", 0.4867, 0.1431, 0.7022], ["O", 0.2329, 0.1556, 0.9035], ["O", 0.9635, 0.1568, 0.907], ["O", 0.4359, 0.9347, 0.7196], ["O", 0.535, 0.4735, 0.7823], ["O", 0.6829, 0.6323, 0.738], ["O", 0.681, 0.8098, 0.9581], ["O", 0.1694, 0.3202, 0.861], ["O", 0.5091, 0.6895, 0.8539], ["O", 0.2677, 0.1947, 0.7951], ["O", 0.5097, 0.0354, 0.9597], ["Zr", 0.8102, 0.9228, 0.8185], ["O", 0.8291, 0.6928, 0.6717], ["O", 0.2171, 0.5748, 0.8406], ["Zr", 0.3958, 0.3032, 0.9253], ["O", 0.1555, 0.4993, 0.9077], ["O", 0.5353, 0.7352, 0.7179], ["O", 0.3999, 0.7599, 0.7713], ["O", 0.8092, 0.0435, 0.7811], ["Zr", 0.8336, 0.9699, 0.928], ["Zr", 0.1556, 0.6694, 0.6941], ["O", 0.3304, 0.1284, 0.6743], ["O", 0.1274, 0.1385, 0.7225], ["O", 0.6051, 0.7354, 0.7967], ["O", 0.1445, 0.7836, 0.7288], ["Zr", 0.1823, 0.3321, 0.816], ["Zr", 0.7565, 0.7636, 0.702], ["O", 0.1045, 0.8515, 0.8509], ["O", 0.5461, 0.272, 0.9088], ["Mg", 0.0764, 0.1301, 0.8777], ["O", 0.0109, 0.5027, 0.9581], ["O", 0.2083, 0.5614, 0.7224], ["Zr", 0.6833, 0.4526, 0.756], ["O", 0.3093, 0.1488, 0.9583], ["Zr", 0.63, 0.6344, 0.9301], ["O", 0.676, 0.1543, 0.7211], ["Zr", 0.9934, 0.7379, 0.7634], ["O", 0.1537, 0.3244, 0.9579], ["Zr", 0.165, 0.0002, 0.8174], ["O", 0.0214, 0.0594, 0.8346], ["O", 0.2531, 0.9012, 0.9087], ["Zr", 0.3836, 0.6846, 0.8167], ["Zr", 0.592, 0.5693, 0.8266], ["O", 0.5323, 0.0185, 0.6693], ["Zr", 0.8355, 0.3403, 0.6995], ["O", 0.656, 0.3053, 0.6747], ["Zr", 0.2132, 0.7073, 0.9273], ["O", 0.0428, 0.5776, 0.7754], ["O", 0.7414, 0.562, 0.9021], ["Zr", 0.3053, 0.5262, 0.8765], ["O", 0.1859, 0.3521, 0.672], ["O", 0.7937, 0.6389, 0.9586], ["O", 0.5219, 0.0498, 0.7834], ["O", 0.5807, 0.4128, 0.8486], ["Mg", 0.7139, 0.1472, 0.7654], ["O", 0.7006, 0.3369, 0.9599], ["O", 0.3018, 0.0621, 0.7337], ["O", 0.9648, 0.91, 0.7849], ["Zr", 0.0979, 0.4362, 0.7591], ["Zr", 0.353, 0.903, 0.7606], ["O", 0.4162, 0.8628, 0.8364], ["Zr", 0.548, 0.0794, 0.8305], ["O", 0.677, 0.8507, 0.6696], ["O", 0.8321, 0.1663, 0.9569], ["O", 0.5067, 0.5352, 0.6706], ["O", 0.7276, 0.2726, 0.8373], ["Zr", 0.1378, 0.9683, 0.7007], ["O", 0.0132, 0.3631, 0.8048], ["Zr", 0.9521, 0.0414, 0.7534], ["O", 0.8449, 0.4963, 0.7262], ["Zr", 0.9293, 0.7321, 0.8745], ["O", 0.8287, 0.596, 0.7891], ["O", 0.4972, 0.4709, 0.9586], ["O", 0.8553, 0.1913, 0.6714], ["O", 0.1605, 0.8347, 0.6703], ["Zr", 0.6376, 0.157, 0.9303], ["Mg", 0.0162, 0.1875, 0.6917], ["O", 0.9739, 0.9106, 0.9017], ["O", 0.9638, 0.2983, 0.7268], ["O", 0.3812, 0.4756, 0.8299], ["Zr", 0.566, 0.8759, 0.879], ["O", 0.6952, 0.9822, 0.8409], ["Zr", 0.6162, 0.9474, 0.7007], ["O", 0.3673, 0.4385, 0.7319], ["O", 0.8227, 0.3456, 0.9088], ["O", 0.8046, 0.9757, 0.7197], ["O", 0.3167, 0.6719, 0.6699], ["O", 0.7901, 0.7497, 0.8418], ["Zr", 0.4998, 0.6257, 0.7582], ["O", 0.6915, 0.7965, 0.9008], ["O", 0.3576, 0.0681, 0.8348], ["O", 0.0194, 0.0144, 0.672], ["Zr", 0.0148, 0.3272, 0.9315], ["O", 0.9962, 0.5054, 0.6722], ["O", 0.1772, 0.8694, 0.7858], ["Zr", 0.8533, 0.5163, 0.9364], ["O", 0.4418, 0.4922, 0.9042], ["O", 0.879, 0.5408, 0.8512], ["Mg", 0.3077, 0.9178, 0.8675], ["O", 0.0092, 0.6601, 0.9081], ["O", 0.9904, 0.988, 0.9584], ["Zr", 0.8909, 0.4518, 0.8105], ["O", 0.1041, 0.2456, 0.7691], ["O", 0.3688, 0.7425, 0.8947], ["O", 0.1441, 0.8195, 0.9597], ["O", 0.7509, 0.3321, 0.7784], ["O", 0.5149, 0.2966, 0.7338], ["O", 0.5319, 0.0528, 0.8767], ["Zr", 0.3064, 0.2463, 0.7511], ["O", 0.9546, 0.8555, 0.7278], ["O", 0.2861, 0.505, 0.7826], ["O", 0.3231, 0.6906, 0.9592]]}, "definitions": "The barrier for holes is the channel's valence edge less the insulator's, and that for electrons is the insulator's conduction edge less the channel's. By our own rule, the glass's valence edge passes over one filled level for every 20 anions, which in oxides usually puts it 0.2 to 0.7 eV under the highest, and with nitrogen can put it further. Its conduction edge passes over up to as many empty levels that are spread over fewer than ten atoms.", "run_times": ["r²SCAN and HSE06 on the channel's crystal (4 atoms): 11 s on 16 vCPUs (Intel Xeon).", "melt, quench and vibrations of the glass with PET-MAD, 6 runs (104 atoms): 2,527 to 2,628 s each on 4 vCPUs (AMD EPYC).", "r²SCAN relaxation of the glass in the DFT code, 6 runs (104 atoms): 164 to 568 s each on 16 vCPUs (AMD EPYC).", "levels of the glass in the DFT code, once with HSE06 and twice with dielectric-dependent PBE0, 6 runs (104 atoms): 197 to 679 s each on 16 vCPUs (AMD EPYC, Intel Xeon).", "melt and quench of the insulator on the channel with PET-MAD, 10 runs (284 atoms): 580 to 3,036 s each on 16 vCPUs (AMD EPYC, Intel Xeon).", "r²SCAN relaxation of the stack in the DFT code, 10 runs (374 atoms): 377 to 968 s each on 16 vCPUs (Intel Xeon)."]}